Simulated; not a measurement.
{"formula": "YInTeO6", "space_group": "P-31c", "property": "band gap under pressure", "method": {"name": "r²SCAN, from cells of slightly less and more volume with the shape and atoms relaxed, at 0 K", "program": "dft", "known_error": "In our tests of r²SCAN on nine mostly stiff crystals without moments, the gap's dE/d ln V was on average 1.0 eV from the measured one and its dE/dP 7 meV per GPa, though a soft crystal's error per GPa can be many times that."}, "notes": ["The slopes leave out spin–orbit coupling, which can change them.", "The remaining notes are on the crystal's structure and ground state.", "The gap in r²SCAN is typically 20 to 30% too narrow, by our tests."], "values": {"gap_slope_with_pressure_meV_per_GPa": 43.5, "gap_slope_with_log_volume_eV": -6.14, "least_direct_gap_slope_with_log_volume_eV": -6.31, "hydrostatic_bulk_modulus_GPa": 141}, "structure": {"cell": {"a": 5.349, "c": 9.566}, "sites": [["Y", "2b", 0, 0, 0], ["In", "2c", "1/3", "2/3", 0.25], ["Te", "2d", "2/3", "1/3", 0.25], ["O", "12i", 0.0329, 0.3704, 0.6363]], "relaxed_in": "r²SCAN", "starting_structure": "a calculated one from the Alexandria database"}, "ground_state": {"method": "r²SCAN", "program": "dft", "energy_above_hull_meV_per_atom": 34, "band_gap_eV": 3.6, "band_gap_with_spin_orbit_eV": 3.61, "magnetic_order": "none"}, "notes_on_the_results": {"notes": ["With 2% less and more volume (steps of 0.02 in ln V), and the shape and atoms relaxed, the pressure changes by +2.94 and −2.71 GPa, which is a bulk modulus of 141 GPa. Each 1% of volume changes a by 0.19% and c by 0.62%.", "The r²SCAN gap changes by +124 meV when squeezed and by −122 meV when stretched, so dE/d ln V is −6.14 eV and dE/dP is 43.5 meV per GPa.", "The least direct gap changes by +127 meV when squeezed and by −125 meV when stretched, so its dE/d ln V is −6.31 eV and its dE/dP is 44.6 meV per GPa."]}, "run_times": {"this_property": ["r²SCAN relaxation in a fixed cell, 5 runs (18 atoms, 196 k-points): from 6 s (1 step) to 15 s (3 steps) on 16 vCPUs (AMD EPYC), summing to 49 s.", "r²SCAN single point with band energies, 3 runs (18 atoms, 48 k-points, bands at 32 k-points): 12 to 13 s each on 4 vCPUs (AMD EPYC), summing to 37 s.", "Together these used 16 vCPU-minutes."]}}